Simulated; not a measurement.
{"material": "amorphous SiO₂/largely crystalline HfO₂ with an oxide layer of 50% Ce and 50% Mg", "family": "dipole layers between amorphous silica and largely crystalline hafnia", "design": {"dopant": "Ce", "codopant": "Mg", "share": 50}, "added_cations_1e14_per_cm2": {"Ce": 3.63, "Mg": 3.63}, "method": "Learned potentials made this structure. NEP89 quenched the two films, and PET-MAD relaxed them, and then, with every mass set to 25 u, melted the middle of the stack at 5000 K, held it at 3200 K for 4.5 ps, cooled it to 1400 K in 9 ps and then to 100 K, and relaxed it. r²SCAN at 500 eV (PAW, Γ point, dipole correction) then relaxed it for up to 12 steps, towards 0.12 eV/Å. Atoms tagged 0 stayed where the potentials put them, and those tagged 2 moved as one body. The undoped stacks' and crystalline oxides' values were calculated beforehand in the DFT code, with the same PAW files. A threshold shift is the vacuum step of a blank, which is the same stack with a layer of HfO₂, less this stack's.", "check_against_measurements": "This method missed its check: for six elements, differences between mean shifts were 0.32 V off, where 0.25 was allowed and predicting no change gives 0.44. That supports a large change's direction, and not its size. The other quantities are unchecked. No measured shift was compared for Ce.", "limits": "There is no silicon channel, gate metal or fixed charge, and the layer was put at the interface by hand. The potentials have no explicit long-range electrostatics. PET-MAD's energies favour large dipoles more than r²SCAN's do, so it probably exaggerates differences between layers. The slab's free faces can set its gap. The melt's height is fixed by an assumed volume for each oxide, which the added thickness mostly repeats.", "note": "This is one small glass. Its step scatters from glass to glass by 0.6 to 1.2 V, depending on the layer, so only the mean of many is a prediction. A state's shares are as the DFT code divides it among the atoms, and another division would give other shares.", "zero_of_the_shifts": "The blank only adds HfO₂ to HfO₂, which should shift nothing, yet its vacuum step lies 0.26 ± 0.05 V from that of the stack with no layer, for an unknown cause. So the zero of these shifts is unsure by about that much, and those from the blank were mostly more negative than the measured ones.", "threshold_shift_of_all_cells_V": {"mean": -0.422, "standard_error": 0.064, "cells": 125, "mean_from_the_stack_with_no_layer": -0.147}, "r2SCAN": {"vacuum_step_hafnia_less_silica_eV": -0.194, "slab_gap_eV": 0.512, "highest_filled_state_shares": {"O": 0.94, "Si": 0.0, "Hf": 0.06, "Mg": 0.0, "Ce": 0.0}, "lowest_empty_state_shares": {"O": 0.04, "Si": 0.0, "Hf": 0.0, "Mg": 0.0, "Ce": 0.96}, "threshold_shift_V": -1.268, "largest_force_left_eV_per_angstrom": 0.064, "dopants": {"Ce": {"effective_coordination_number": 4.99, "oxygen_bond_angstrom": 2.222, "share_of_its_oxygens_on_Si": 0.56, "share_of_its_oxygens_on_Hf": 0.39}, "Mg": {"effective_coordination_number": 4.55, "oxygen_bond_angstrom": 2.032, "share_of_its_oxygens_on_Si": 0.67, "share_of_its_oxygens_on_Hf": 0.56}}, "Si_O_Si_bridges": 38, "oxygens_on_one_Si": 20, "O_O_bonds": 0}, "structure_from_the_learned_potentials": {"cell_angstrom": [10.5, 10.5, 29.0], "elements": "O Si O O O O O O O O O O O Si Si Si O O Si Si O O O O Si Si O Si Si O Si O Si O O O O Si O Si Si O O O Si O O O O O Si O O O O O O O Si O Si O Si O O Si Si Si Si O O O Hf O O Hf Hf O O O O O O O O O O O O Hf O O O Hf O Hf O O O O O O Hf O Hf O O Hf Hf Hf O O Hf O O O Hf Hf O O O O Hf O Hf Hf O Hf O Hf O Hf O O Hf Hf O O O Hf O O O Hf O O Mg O Ce O O Ce O O O O Ce Mg Ce Mg O O Mg O", "tags": "01100111000100001100110111110001100100111000001010010110000111100011001111121122222111212221111211212221112211212222112211212122112221122211121211111111111111111111", "positions_angstrom": [[9.02, 7.674, 6.307], [8.348, 9.111, 12.3], [3.691, 7.29, 10.548], [6.569, 7.898, 8.917], [5.704, 0.952, 7.959], [7.244, 6.042, 13.164], [7.442, 7.634, 15.632], [2.431, 1.961, 9.756], [7.184, 9.766, 6.369], [5.627, 4.313, 5.741], [6.888, 3.154, 7.626], [1.166, 6.389, 10.908], [9.786, 10.264, 6.267], [10.114, 6.482, 6.645], [3.222, 9.884, 6.587], [6.782, 3.162, 5.998], [9.122, 8.076, 13.297], [4.581, 5.779, 12.928], [4.653, 4.762, 7.007], [9.652, 3.538, 6.282], [5.952, 6.125, 10.761], [10.09, 5.603, 12.926], [3.261, 10.345, 8.139], [5.647, 2.573, 10.018], [6.051, 5.464, 12.281], [2.461, 6.324, 10.045], [2.163, 9.939, 10.494], [1.833, 1.088, 15.918], [9.175, 4.836, 8.904], [6.327, 1.685, 5.507], [5.993, 0.391, 6.435], [6.614, 10.048, 10.097], [2.066, 10.039, 12.232], [0.166, 2.249, 6.14], [3.303, 5.57, 6.582], [1.32, 3.66, 11.783], [5.41, 5.811, 7.973], [2.508, 6.942, 6.999], [5.468, 1.16, 12.253], [5.297, 2.629, 11.594], [7.656, 8.968, 9.564], [2.224, 7.022, 8.592], [3.272, 8.268, 6.507], [9.987, 6.098, 8.237], [8.67, 9.215, 6.798], [1.891, 0.118, 5.966], [8.468, 8.323, 10.843], [4.352, 3.371, 7.843], [9.446, 3.148, 12.643], [10.084, 5.055, 5.835], [0.534, 0.724, 6.67], [9.745, 4.441, 10.361], [1.067, 7.062, 6.288], [9.113, 10.496, 12.204], [6.172, 3.823, 12.208], [8.748, 9.251, 8.419], [8.274, 3.358, 5.426], [9.363, 3.619, 7.865], [5.638, 2.512, 8.432], [3.705, 2.987, 11.795], [6.174, 0.197, 13.372], [3.382, 7.166, 14.831], [10.264, 4.328, 11.906], [4.597, 10.316, 5.867], [0.81, 0.624, 8.299], [6.348, 6.304, 9.173], [2.518, 3.313, 10.683], [3.909, 5.699, 14.404], [2.168, 0.381, 9.189], [7.698, 5.417, 9.168], [1.659, 1.007, 12.7], [2.862, 4.695, 9.892], [0.128, 7.736, 17.861], [5.593, 9.945, 17.315], [7.258, 9.019, 19.963], [2.071, 0.784, 23.141], [3.482, 7.297, 18.632], [3.922, 6.018, 20.107], [3.82, 7.183, 23.573], [3.82, 9.99, 23.514], [7.319, 9.992, 23.522], [7.322, 1.933, 23.572], [3.82, 4.741, 23.519], [7.423, 0.761, 18.694], [7.251, 3.712, 19.963], [5.073, 5.184, 15.474], [9.06, 4.787, 21.565], [1.112, 8.866, 12.783], [9.069, 7.509, 21.758], [9.069, 0.787, 23.144], [5.569, 10.035, 21.56], [9.227, 3.511, 17.98], [1.923, 10.056, 15.301], [5.582, 10.281, 19.319], [0.311, 8.836, 19.78], [2.07, 6.035, 23.146], [9.462, 10.17, 15.087], [3.996, 5.219, 17.9], [9.059, 10.036, 21.56], [1.398, 0.927, 17.459], [7.318, 4.743, 23.527], [5.569, 4.787, 21.565], [5.571, 0.786, 23.145], [9.217, 9.292, 17.686], [3.738, 3.636, 16.573], [4.025, 8.747, 19.874], [3.82, 1.931, 23.572], [0.321, 3.372, 22.046], [1.934, 10.365, 19.25], [2.287, 4.669, 19.412], [2.068, 4.783, 21.563], [1.628, 6.402, 18.576], [3.822, 8.621, 22.043], [2.071, 2.256, 21.754], [5.57, 7.508, 21.76], [2.068, 10.032, 21.558], [5.382, 4.58, 19.439], [8.978, 4.792, 19.476], [0.318, 9.991, 23.511], [0.321, 7.183, 23.572], [3.838, 3.402, 19.953], [7.856, 4.954, 15.758], [0.321, 8.62, 22.042], [5.558, 3.197, 17.487], [7.32, 3.376, 22.049], [6.31, 6.338, 16.587], [7.322, 7.185, 23.574], [3.821, 3.372, 22.045], [2.19, 8.806, 17.818], [8.984, 10.194, 19.481], [0.322, 1.932, 23.571], [9.069, 6.037, 23.149], [5.573, 2.259, 21.76], [6.918, 5.482, 18.261], [8.734, 6.421, 14.534], [5.571, 6.036, 23.15], [9.07, 2.26, 21.758], [0.319, 4.741, 23.517], [5.349, 10.123, 14.628], [7.541, 3.367, 16.988], [0.145, 0.941, 19.57], [2.07, 7.506, 21.756], [0.366, 3.902, 19.891], [7.32, 8.626, 22.046], [3.32, 1.778, 15.751], [3.639, 9.625, 12.505], [0.406, 2.475, 18.305], [0.879, 2.09, 15.056], [7.624, 10.238, 16.334], [6.726, 9.307, 12.632], [9.402, 6.506, 18.7], [4.75, 9.034, 10.807], [2.952, 4.369, 14.639], [10.295, 7.288, 15.795], [3.76, 0.673, 19.261], [7.338, 1.013, 14.047], [3.892, 9.125, 15.781], [0.362, 8.869, 14.647], [9.527, 1.412, 13.839], [2.207, 2.731, 13.578], [8.264, 1.827, 16.119], [4.831, 7.574, 17.16], [0.112, 7.359, 12.06], [2.075, 3.53, 17.717]]}, "structure_after_r2SCAN": {"cell_angstrom": [10.5, 10.5, 29.0], "elements": "O Si O O O O O O O O O O O Si Si Si O O Si Si O O O O Si Si O Si Si O Si O Si O O O O Si O Si Si O O O Si O O O O O Si O O O O O O O Si O Si O Si O O Si Si Si Si O O O Hf O O Hf Hf O O O O O O O O O O O O Hf O O O Hf O Hf O O O O O O Hf O Hf O O Hf Hf Hf O O Hf O O O Hf Hf O O O O Hf O Hf Hf O Hf O Hf O Hf O O Hf Hf O O O Hf O O O Hf O O Mg O Ce O O Ce O O O O Ce Mg Ce Mg O O Mg O", "tags": "01100111000100001100110111110001100100111000001010010110000111100011001111121122222111212221111211212221112211212222112211212122112221122211121211111111111111111111", "positions_angstrom": [[9.02, 7.674, 6.307], [8.354, 9.103, 12.264], [3.727, 7.254, 10.491], [6.569, 7.898, 8.917], [5.704, 0.952, 7.959], [7.258, 6.058, 13.122], [7.518, 7.592, 15.591], [2.456, 1.946, 9.752], [7.184, 9.766, 6.369], [5.627, 4.313, 5.741], [6.888, 3.154, 7.626], [1.208, 6.395, 10.911], [9.786, 10.264, 6.267], [10.114, 6.482, 6.645], [3.222, 9.884, 6.587], [6.782, 3.162, 5.998], [9.13, 8.062, 13.242], [4.576, 5.815, 12.847], [4.653, 4.762, 7.007], [9.652, 3.538, 6.282], [5.962, 6.138, 10.75], [10.118, 5.59, 12.891], [3.261, 10.345, 8.139], [5.652, 2.576, 10.015], [6.064, 5.47, 12.266], [2.474, 6.295, 10.022], [2.167, 9.91, 10.464], [1.922, 1.07, 15.786], [9.175, 4.836, 8.904], [6.327, 1.685, 5.507], [5.993, 0.391, 6.435], [6.588, 10.042, 10.073], [2.069, 10.028, 12.178], [0.166, 2.249, 6.14], [3.303, 5.57, 6.582], [1.318, 3.637, 11.767], [5.41, 5.811, 7.973], [2.508, 6.942, 6.999], [5.467, 1.164, 12.237], [5.303, 2.637, 11.588], [7.652, 8.969, 9.55], [2.224, 7.022, 8.592], [3.272, 8.268, 6.507], [9.987, 6.098, 8.237], [8.67, 9.215, 6.798], [1.891, 0.118, 5.966], [8.433, 8.294, 10.817], [4.352, 3.371, 7.843], [9.417, 3.143, 12.614], [10.084, 5.055, 5.835], [0.534, 0.724, 6.67], [9.767, 4.445, 10.344], [1.067, 7.062, 6.288], [9.1, 10.489, 12.116], [6.173, 3.829, 12.207], [8.748, 9.251, 8.419], [8.274, 3.358, 5.426], [9.363, 3.619, 7.865], [5.638, 2.512, 8.432], [3.711, 2.995, 11.782], [6.172, 0.191, 13.347], [3.394, 7.166, 14.778], [10.263, 4.297, 11.891], [4.597, 10.316, 5.867], [0.81, 0.624, 8.299], [6.348, 6.304, 9.173], [2.516, 3.301, 10.676], [3.918, 5.708, 14.331], [2.168, 0.381, 9.189], [7.698, 5.417, 9.168], [1.708, 1.003, 12.632], [2.858, 4.674, 9.863], [0.27, 7.656, 17.755], [5.68, 9.884, 17.216], [7.423, 8.967, 19.813], [2.237, 0.702, 22.999], [3.632, 7.204, 18.522], [4.074, 5.947, 19.992], [3.986, 7.101, 23.431], [3.986, 9.908, 23.372], [7.485, 9.91, 23.379], [7.488, 1.851, 23.43], [3.986, 4.658, 23.377], [7.589, 0.668, 18.491], [7.407, 3.607, 19.798], [5.13, 5.171, 15.329], [9.226, 4.705, 21.423], [1.11, 8.861, 12.715], [9.235, 7.426, 21.616], [9.235, 0.704, 23.002], [5.735, 9.953, 21.418], [9.395, 3.487, 17.824], [1.984, 10.039, 15.168], [5.706, 10.204, 19.222], [0.477, 8.77, 19.628], [2.236, 5.953, 23.004], [9.512, 10.109, 14.98], [4.148, 5.165, 17.778], [9.225, 9.954, 21.418], [1.591, 0.876, 17.345], [7.484, 4.661, 23.385], [5.735, 4.705, 21.422], [5.737, 0.703, 23.003], [9.391, 9.228, 17.555], [3.867, 3.605, 16.433], [4.219, 8.674, 19.726], [3.986, 1.849, 23.429], [0.487, 3.289, 21.904], [2.073, 10.31, 19.146], [2.429, 4.591, 19.29], [2.234, 4.7, 21.421], [1.78, 6.338, 18.458], [3.988, 8.539, 21.901], [2.237, 2.174, 21.612], [5.736, 7.426, 21.618], [2.234, 9.949, 21.416], [5.535, 4.515, 19.327], [9.12, 4.721, 19.345], [0.484, 9.908, 23.369], [0.487, 7.101, 23.429], [3.999, 3.334, 19.802], [7.938, 4.896, 15.635], [0.487, 8.538, 21.9], [5.692, 3.141, 17.282], [7.486, 3.294, 21.906], [6.403, 6.252, 16.485], [7.488, 7.102, 23.432], [3.987, 3.29, 21.903], [2.373, 8.758, 17.676], [9.147, 10.127, 19.352], [0.488, 1.85, 23.428], [9.235, 5.955, 23.007], [5.739, 2.176, 21.618], [7.061, 5.422, 18.15], [8.815, 6.391, 14.478], [5.737, 5.954, 23.008], [9.236, 2.178, 21.616], [0.485, 4.659, 23.375], [5.296, 10.092, 14.54], [7.69, 3.301, 16.868], [0.294, 0.887, 19.439], [2.236, 7.423, 21.614], [0.516, 3.828, 19.747], [7.486, 8.543, 21.904], [3.383, 1.786, 15.516], [3.646, 9.58, 12.436], [0.553, 2.424, 18.162], [0.911, 2.066, 14.991], [7.732, 10.172, 16.281], [6.725, 9.299, 12.591], [9.546, 6.442, 18.578], [4.806, 8.954, 10.847], [2.969, 4.384, 14.561], [10.391, 7.227, 15.687], [3.896, 0.61, 19.161], [7.352, 0.962, 14.032], [3.929, 9.099, 15.792], [0.433, 8.832, 14.594], [9.565, 1.382, 13.785], [2.288, 2.712, 13.553], [8.428, 1.78, 15.994], [4.945, 7.51, 17.03], [0.099, 7.351, 12.007], [2.225, 3.472, 17.58]]}, "run_times": ["melt and quench of 2 cells with the learned potential PET-MAD, 64 runs (164 atoms): 2,116 to 5,305 s each on 4 vCPUs (AMD EPYC, Intel Xeon).", "r²SCAN relaxation, 128 runs (164 atoms): 418 to 20,547 s each on 16 vCPUs (AMD EPYC, Intel Xeon).", "HSE06 single point, 4 runs (164 atoms): 503 to 865 s each on 16 vCPUs (AMD EPYC, Intel Xeon)."]}